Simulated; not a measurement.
{"formula": "ZnSiO3", "space_group": "Ibam", "property": "relaxed structure and formation energy", "method": {"name": "r²SCAN", "program": "dft", "known_error": "On oxides and halides in our tests, it missed measured formation enthalpies by 0.07 eV per atom and volumes by 1% on average. Its competing phases and elements may have used any of our builds. Put on one zero, their energies agreed within 0.13 meV per atom in nine of ten, but about one magnetic run in fifty ended in another state."}, "notes": ["A learned potential took the relaxation's first steps, and DFT finished it. No distortion of lower symmetry was looked for, except any that an order of spins or orbitals brings, so the crystal may be unstable against one.", "The hull is built from a list of measured and predicted phases of these elements, in the same method. Most of those were relaxed by a learned potential and then loosely by DFT, which in a few left the potential's cell as it was.", "A label such as O1 counts that element's sites, in the structure's order.", "The formation energy is relative to hcp Zn, diamond Si and O₂ molecules.", "The gap in r²SCAN is typically 20 to 30% too narrow, by our tests."], "caution": "Some of these results are doubtful; see the notes after them.", "structure": {"cell": {"a": 9.385, "b": 9.625, "c": 5.469}, "sites": [["Zn", "8g", 0, 0.1886, 0.25], ["Si", "8j", 0.2084, 0.4179, 0], ["O", "8f", 0.3347, 0, 0.25], ["O", "8j", 0.12, 0.8963, 0], ["O", "8j", 0.1189, 0.274, 0]], "relaxed_in": "r²SCAN", "before_relaxation": {"source": "a calculated one from the Alexandria database", "space_group": "Ibam", "cell": {"a": 9.477, "b": 10.984, "c": 5.535}, "sites": [["Zn", "8g", 0, 0.2446, 0.25], ["Si", "8j", 0.2458, 0.4197, 0], ["O", "8f", 0.2594, 0, 0.25], ["O", "8j", 0.1065, 0.843, 0], ["O", "8j", 0.1072, 0.3312, 0]]}}, "values": {"formation_energy_eV_per_atom": -2.452, "energy_above_hull_meV_per_atom": 39, "cohesive_energy_eV_per_atom": 5.38, "band_gap_eV": 4.34, "gap_is_direct": false, "least_direct_gap_eV": 4.43, "density_g_per_cm3": 3.8, "volume_Å3_per_atom": 12.35, "magnetic_order": "none", "dimensions_of_bonding": 3, "is_polar": false, "nearest_neighbours_Å": {"Si–O": 1.62, "Zn–O": 1.95}, "neighbours": {"Zn": "4 O at 1.95 Å [ZnO₄, with angles of 91, 110 and 130°]", "Si": "4 O (2 at 1.62 and 2 at 1.63 Å) [SiO₄ tetrahedron, angles 107 to 114°]", "O1": "2 Si at 1.63 Å (151° apart)", "O2": "1 Si at 1.62 Å and 2 Zn at 1.95 Å", "O3": "1 Si at 1.62 Å and 2 Zn at 1.95 Å"}, "shortest_distances_of_other_pairs_Å": {"Zn–Zn": 2.73, "Si–Si": 3.16, "Zn–Si": 3.23}, "lowest_mixture_of_other_formulas": [{"formula": "Zn2SiO4", "space_group": "R-3", "share_of_atoms": 0.7, "formation_energy_eV_per_atom": -2.263, "structure_is_from": "the Materials Project"}, {"formula": "SiO2", "space_group": "P3_221", "share_of_atoms": 0.3, "formation_energy_eV_per_atom": -3.021, "structure_is_from": "the Materials Project"}], "energy_above_that_mixture_meV_per_atom": 39}, "measured": ["Measured on ZnSiO3 (ilmenite, R-3): density 5.253 g/cm³ (X-ray density, powder X-ray diffraction).", "Measured on ZnSiO3 (amorphous): density 3.86 g/cm³ (glass).", "Measured on ZnSiO3 (orthorhombic, Pbca): formation enthalpy -1232 kJ/mol.", "Measured on ZnSiO3 (phase not stated): formation enthalpy -294.6 kcal/mol, or -2.555 eV/atom (298 K).", "Measured on ZnSiO3 (phase not stated): formation enthalpy -1260 kJ/mol (298 K).", "Measured on ZnSiO3 (C2/c): volume 11.05 Å³/atom (diffraction)."], "notes_on_the_results": {"notes": ["In a separate calculation of its elastic constants at 0 K, a strain lowered the structure's energy, so it came out mechanically unstable. These values are for it undistorted.", "The crystal's relaxation moved far from the starting structure.", "Through its 4 O, Zn shares edges with 2 Zn, and corners with 4 Si. Through its 4 O, Si shares corners with 4 Zn and 2 Si (Si–O–Si 151°).", "Another structure of this formula, a measured one (COD 2106565) in space group C2/c, lies 11 meV per atom below the crystal. That structure has a formation energy of −2.463 eV per atom and 11.1 Å³ per atom, and is listed with 20 atoms in its primitive cell. On its own mesh of k-points, that structure's gap is 4.2 eV in r²SCAN.", "No moments survive from a start with parallel spins.", "The band gap is indirect, from a point near k = (0.73, 0, 0) to Γ. The least direct gap lies at Γ. Here k is in the reciprocal axes of the conventional cell."]}, "run_times": {"relaxation_and_ground_state": ["The learned potential PET-MAD, first guess at the structure, which DFT may not use (20 atoms): 15 s on 4 vCPUs (AMD EPYC).", "r²SCAN single point, 2 runs (20 atoms): 20 s (45 k-points, spin-polarised) and 21 s (160 k-points) on 4 vCPUs (AMD EPYC).", "r²SCAN relaxation, 2 runs (20 atoms, 45 k-points): 9 s (2 steps) and 16 s (13 steps) on 16 vCPUs (AMD EPYC).", "r²SCAN single point with band energies (20 atoms, 45 k-points, bands at 52 k-points): 8 s on 16 vCPUs (AMD EPYC).", "r²SCAN single point with band energies (20 atoms, 45 k-points, bands at 12 k-points): 13 s on 4 vCPUs (AMD EPYC).", "Together these used 13 vCPU-minutes."]}}